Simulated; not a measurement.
{"formula": "Pd6Cu2Ag", "space_group": "P-6m2", "property": "optical response and colour of a metal", "method": {"name": "r²SCAN", "program": "dft", "known_error": "In our tests on 21 metals, its reflectance near 633 nm missed the measured one by 4 percentage points in the median, but by 19 to 28 in copper, TiN and AuAl₂, and in an earlier test by 38 in VN."}, "notes": ["The spectrum is that of independent particles, without local fields or spin–orbit coupling. The free electrons' damping isn't calculated, but taken as 0.1 eV. The transitions between bands are smeared by 0.1 eV, and their lifetimes, which would smooth peaks and dips, are left out.", "A reflectance is a flat surface's at normal incidence, and the colour is that of its mirror reflection in daylight. They and ε are means over polarisations. The film is free-standing and has that mean ε, and the sunlight is AM1.5G. The sphere is far smaller than the wavelength, and a value for a range is a mean over photon energy.", "r²SCAN puts the filled d bands of Cu too high, so any transitions from them begin too low, in a true metal by some tenths of an eV.", "The lowest plasmon is taken as the first energy at which ε₁ rises through zero with an ε₂ under 2, or under 5 if that zero is sharp."], "values": {"unscreened_plasma_energy_of_free_electrons_eV": 6.19, "least_unscreened_plasma_energy_over_polarisations_eV": 4.61, "polarisation_of_plasmon_and_onset": "across c", "lowest_plasmon_eV": null, "interband_onset_eV": null, "reflectance_percent": {"450 nm": 58, "550 nm": 62, "633 nm": 64, "650 nm": 65}, "permittivity_at_633_nm": {"ε1": -9.6, "ε2": 17}, "interband_ε2": {"0.5 eV": 53, "0.75 eV": 37, "1 eV": 30, "1.25 eV": 24, "1.5 eV": 21, "2 eV": 16, "3 eV": 10, "5 eV": 5.1}, "plasmonic_quality_−ε1/ε2_at_633_nm": 0.57, "colour_CIELAB": {"L*": 83, "a*": 1, "b*": 3, "C*": 3}, "sunlight_absorbed_by_an_opaque_piece_percent": 31, "daylight_through_a_10_nm_film_percent": 27, "width_of_hyperbolic_range_eV": 0.0, "absorption_of_a_small_sphere_in_water_um2_per_um3": {"400 to 700 nm": 19, "700 to 1350 nm": 4.3}, "mean_interband_ε2_from_800_to_2500_nm": 31}, "structure": {"cell": {"a": 2.732, "c": 20.412}, "sites": [["Pd", "2g", 0, 0, 0.2312], ["Pd", "2g", 0, 0, 0.4352], ["Pd", "2h", "1/3", "2/3", 0.1166], ["Cu", "2h", "1/3", "2/3", 0.3333], ["Ag", "1a", 0, 0, 0]], "relaxed_in": "r²SCAN", "starting_structure": "a calculated one from the Alexandria database"}, "ground_state": {"method": "r²SCAN", "program": "dft", "energy_above_hull_meV_per_atom": 74, "magnetic_order": "none"}, "notes_on_the_results": {"notes": ["The free electrons' plasma energy is 6.19 eV (6.8 across c and 4.6 along c). The plasmon is given for light polarised across c, where the crystal conducts best. That polarisation's ε₁ first rises through zero at 7.37 eV, but with an ε₂ of 2.1 that is too damped to count as a plasmon. With such a loss a zero counts only if its width is under a fifth of its energy, and this one's width is 4.39 eV. That polarisation has no plasmon up to 24 eV. By axis, the lowest plasmons are: none under 8 eV (a zero at 7.37 eV is too damped) across c and 7.42 eV along c.", "For light polarised across c, the ε₂ of the transitions between bands is already over 1 at 0.3 eV, the lowest energy that is looked at, so no onset is given.", "At 633 nm, depending on the polarisation, it reflects 66% across c and 61% along c, a contrast of 5 points.", "The absorption of a small sphere of it in water has no strong, clear peak between 0.5 and 5 eV, but rises to 95 μm² per μm³ by 5 eV. The sphere's plasmon needs ε₁ near −3.5 and a small ε₂."]}, "run_times": {"this_property": ["r²SCAN single point with independent-particle optics (9 atoms, 768 k-points, 160 bands, k·p interpolation between the k-points): 5.8 min on 4 vCPUs (Intel Xeon)."]}}